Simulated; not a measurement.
{"material": "amorphous La₀.₇P₀.₃O₁.₈ on GaN", "family": "amorphous insulators on GaN and silicon carbide", "design": {"channel": "GaN", "host": "La", "guest": "P", "share": 0.3, "nitrogen": 0}, "what": "one periodic stack of amorphous La₀.₇P₀.₃O₁.₈ and GaN(0001), with two interfaces", "formula": "Ga120La25H18N120O74P11", "method": "Quenched from the melt with the learned potential PET-MAD, and partly relaxed in r²SCAN with the channel's inner planes held. The barriers use this stack's line-up, HSE06 edges for the channel, and dielectric-dependent PBE0 edges for the vibrating glass. The channel is two mirrored halves, whose backs are capped with hydrogen and face each other across a gap.", "check_against_measurements": {"summary": "Barriers for holes were compared with 18 photoemission values from three groups, mostly of simple oxides on GaN. A change of insulator within one group's values was 0.63 eV off, against 1.03 eV for predicting no change, but among the metal oxides alone it was hardly better than predicting no change. Barriers for electrons failed the same check (1.6 eV off, no better than no change), and oxynitrides, the interface's own dipole and the other properties are unchecked.", "properties": {"barrier for holes": {"bar": "missed, with an error in a change of 0.63 eV, where 0.5 was allowed and predicting no change gives 1.03", "least_change_taken_as_resolved": "0.65 eV"}}, "failed": {"barrier for electrons": "an error in a change of 1.63 eV, against a bar of 0.50 and 1.60 for predicting no change"}}, "known_limit": "Against 12 measured cases on GaN and SiC, ten of this method's conduction edges were within about 0.8 eV, as often high as low. MgO's was about 3 eV too low, and that of an oxide of Al and Ti 1.5 eV too high. So a change in the barrier for electrons between insulators was no better than predicting none.", "caveats": ["By our own rule, a cell is partly crystallised if its cations' strongest Bragg peak is over half a perfect crystal's. Glassy ones have 0.15 to 0.4 of it, and some lie between.", "The hybrid's gaps of these glasses can miss those of real films by about 2 eV either way. Silica's is 9.9 eV against a measured 8.9 (Afanas'ev and Stesmans, 2000), and MgO's barriers on GaN are 2.3 eV for holes and 0.1 for electrons, against a measured 1.2 and 2.8 (Supardan and colleagues, 2019)."], "against_photoemission": "This very pair wasn't compared. In the check's La₂O₃ on GaN, the barrier for holes is 0.97 eV below one group's measured value. This design may miss by another amount.", "quench_ps": 13.8, "partly_crystallised": false, "strongest_bragg_peak_of_the_cations": 0.396, "barriers_ev": {"electrons": 3.104, "holes": 0.004}, "r2scan_gap_at_one_k_point_ev": 1.599, "largest_force_left_ev_angstrom": 1.915, "structure_from_learned_potential": {"lattice_angstrom": [[9.567, 5.524, 0.0], [-9.567, 5.524, 0.0], [0.0, 0.0, 47.539]], "sites_fractional": [["Ga", 0.0, 0.5016, 0.5881], ["Ga", 0.1697, 0.8371, 0.5842], ["Ga", 0.9948, 0.0031, 0.5918], ["Ga", 0.1687, 0.3363, 0.5911], ["Ga", 0.336, 0.667, 0.5893], ["Ga", 0.3314, 0.1708, 0.5919], ["Ga", 0.5063, 0.5015, 0.5899], ["Ga", 0.6638, 0.8266, 0.5899], ["Ga", 0.5104, 0.9971, 0.5921], ["Ga", 0.6651, 0.3333, 0.5888], ["Ga", 0.8299, 0.6635, 0.5896], ["Ga", 0.833, 0.1653, 0.5824], ["N", 0.1679, 0.669, 0.5757], ["N", 0.3399, 0.0035, 0.5787], ["N", 0.1634, 0.1679, 0.5776], ["N", 0.3366, 0.4992, 0.5774], ["N", 0.4989, 0.8308, 0.5761], ["N", 0.4978, 0.3306, 0.5762], ["N", 0.669, 0.6638, 0.5749], ["N", 0.8292, 0.997, 0.5756], ["N", 0.6673, 0.1685, 0.5762], ["N", 0.8342, 0.499, 0.576], ["N", 0.9992, 0.835, 0.5787], ["N", 0.0017, 0.3342, 0.5765], ["Ga", 0.1675, 0.6665, 0.5343], ["Ga", 0.3364, 0.0027, 0.5357], ["Ga", 0.1666, 0.1671, 0.5361], ["Ga", 0.3345, 0.4997, 0.5357], ["Ga", 0.5002, 0.8332, 0.5354], ["Ga", 0.4992, 0.3332, 0.5354], ["Ga", 0.6664, 0.6659, 0.5348], ["Ga", 0.8325, 0.9975, 0.5345], ["Ga", 0.665, 0.1669, 0.5345], ["Ga", 0.833, 0.4998, 0.535], ["Ga", 0.9982, 0.8334, 0.5353], ["Ga", 0.002, 0.3345, 0.5344], ["N", 0.0, 0.5, 0.5221], ["N", 0.1667, 0.8333, 0.5221], ["N", 0.0, 0.0, 0.5221], ["N", 0.1667, 0.3333, 0.5221], ["N", 0.3333, 0.6667, 0.5221], ["N", 0.3333, 0.1667, 0.5221], ["N", 0.5, 0.5, 0.5221], ["N", 0.6667, 0.8333, 0.5221], ["N", 0.5, 0.0, 0.5221], ["N", 0.6667, 0.3333, 0.5221], ["N", 0.8333, 0.6667, 0.5221], ["N", 0.8333, 0.1667, 0.5221], ["Ga", 0.0, 0.5, 0.4809], ["Ga", 0.1667, 0.8333, 0.4809], ["Ga", 0.0, 0.0, 0.4809], ["Ga", 0.1667, 0.3333, 0.4809], ["Ga", 0.3333, 0.6667, 0.4809], ["Ga", 0.3333, 0.1667, 0.4809], ["Ga", 0.5, 0.5, 0.4809], ["Ga", 0.6667, 0.8333, 0.4809], ["Ga", 0.5, 0.0, 0.4809], ["Ga", 0.6667, 0.3333, 0.4809], ["Ga", 0.8333, 0.6667, 0.4809], ["Ga", 0.8333, 0.1667, 0.4809], ["N", 0.1667, 0.6667, 0.4675], ["N", 0.3333, 1.0, 0.4675], ["N", 0.1667, 0.1667, 0.4675], ["N", 0.3333, 0.5, 0.4675], ["N", 0.5, 0.8333, 0.4675], ["N", 0.5, 0.3333, 0.4675], ["N", 0.6667, 0.6667, 0.4675], ["N", 0.8333, 1.0, 0.4675], ["N", 0.6667, 0.1667, 0.4675], ["N", 0.8333, 0.5, 0.4675], ["N", 0.0, 0.8333, 0.4675], ["N", 1.0, 0.3333, 0.4675], ["Ga", 0.1667, 0.6667, 0.4263], ["Ga", 0.3333, 1.0, 0.4263], ["Ga", 0.1667, 0.1667, 0.4263], ["Ga", 0.3333, 0.5, 0.4263], ["Ga", 0.5, 0.8333, 0.4263], ["Ga", 0.5, 0.3333, 0.4263], ["Ga", 0.6667, 0.6667, 0.4263], ["Ga", 0.8333, 1.0, 0.4263], ["Ga", 0.6667, 0.1667, 0.4263], ["Ga", 0.8333, 0.5, 0.4263], ["Ga", 0.0, 0.8333, 0.4263], ["Ga", 1.0, 0.3333, 0.4263], ["N", 0.0, 0.5, 0.4128], ["N", 0.1667, 0.8333, 0.4128], ["N", 0.0, 0.0, 0.4128], ["N", 0.1667, 0.3333, 0.4128], ["N", 0.3333, 0.6667, 0.4128], ["N", 0.3333, 0.1667, 0.4128], ["N", 0.5, 0.5, 0.4128], ["N", 0.6667, 0.8333, 0.4128], ["N", 0.5, 0.0, 0.4128], ["N", 0.6667, 0.3333, 0.4128], ["N", 0.8333, 0.6667, 0.4128], ["N", 0.8333, 0.1667, 0.4128], ["Ga", 0.0, 0.5, 0.3717], ["Ga", 0.1667, 0.8333, 0.3717], ["Ga", 0.0, 0.0, 0.3717], ["Ga", 0.1667, 0.3333, 0.3717], ["Ga", 0.3333, 0.6667, 0.3717], ["Ga", 0.3333, 0.1667, 0.3717], ["Ga", 0.5, 0.5, 0.3717], ["Ga", 0.6667, 0.8333, 0.3717], ["Ga", 0.5, 0.0, 0.3717], ["Ga", 0.6667, 0.3333, 0.3717], ["Ga", 0.8333, 0.6667, 0.3717], ["Ga", 0.8333, 0.1667, 0.3717], ["N", 0.1667, 0.6667, 0.3582], ["N", 0.3333, 1.0, 0.3582], ["N", 0.1667, 0.1667, 0.3582], ["N", 0.3333, 0.5, 0.3582], ["N", 0.5, 0.8333, 0.3582], ["N", 0.5, 0.3333, 0.3582], ["N", 0.6667, 0.6667, 0.3582], ["N", 0.8333, 1.0, 0.3582], ["N", 0.6667, 0.1667, 0.3582], ["N", 0.8333, 0.5, 0.3582], ["N", 0.0, 0.8333, 0.3582], ["N", 1.0, 0.3333, 0.3582], ["H", 0.3333, 1.0, 0.3367], ["H", 0.1667, 0.1667, 0.3367], ["H", 0.3333, 0.5, 0.3367], ["H", 0.5, 0.8333, 0.3367], ["H", 0.6667, 0.6667, 0.3367], ["H", 0.6667, 0.1667, 0.3367], ["H", 0.8333, 0.5, 0.3367], ["H", 0.0, 0.8333, 0.3367], ["H", 1.0, 0.3333, 0.3367], ["Ga", 0.9965, 0.4945, 0.0016], ["Ga", 0.1685, 0.8317, 0.0038], ["Ga", 0.0114, 0.9972, 0.9978], ["Ga", 0.1572, 0.3211, 0.9977], ["Ga", 0.3334, 0.6652, 0.0022], ["Ga", 0.3558, 0.1747, 0.0009], ["Ga", 0.4978, 0.5019, 0.9989], ["Ga", 0.6756, 0.8362, 0.9972], ["Ga", 0.5013, 0.9983, 0.0024], ["Ga", 0.648, 0.3211, 0.0025], ["Ga", 0.8354, 0.6628, 0.0017], ["Ga", 0.8276, 0.1707, 0.9999], ["N", 0.1642, 0.662, 0.0143], ["N", 0.3348, 0.999, 0.0146], ["N", 0.1771, 0.1644, 0.0115], ["N", 0.3257, 0.4944, 0.0119], ["N", 0.5052, 0.8306, 0.0131], ["N", 0.4998, 0.3465, 0.0168], ["N", 0.6695, 0.6679, 0.0122], ["N", 0.8428, 0.0054, 0.0112], ["N", 0.663, 0.1632, 0.0156], ["N", 0.8252, 0.49, 0.0129], ["N", 0.0006, 0.8297, 0.0139], ["N", 0.9981, 0.3304, 0.0136], ["Ga", 0.1664, 0.6656, 0.0556], ["Ga", 0.3341, 0.001, 0.0556], ["Ga", 0.1682, 0.1666, 0.0537], ["Ga", 0.3322, 0.498, 0.054], ["Ga", 0.5018, 0.833, 0.0547], ["Ga", 0.4997, 0.3353, 0.0563], ["Ga", 0.6662, 0.6667, 0.0541], ["Ga", 0.8347, 0.0007, 0.0534], ["Ga", 0.667, 0.1663, 0.0559], ["Ga", 0.8319, 0.4984, 0.0549], ["Ga", 0.9997, 0.8338, 0.0552], ["Ga", 0.0001, 0.3324, 0.0547], ["N", 0.0, 0.5, 0.0681], ["N", 0.1667, 0.8333, 0.0681], ["N", 0.0, 0.0, 0.0681], ["N", 0.1667, 0.3333, 0.0681], ["N", 0.3333, 0.6667, 0.0681], ["N", 0.3333, 0.1667, 0.0681], ["N", 0.5, 0.5, 0.0681], ["N", 0.6667, 0.8333, 0.0681], ["N", 0.5, 0.0, 0.0681], ["N", 0.6667, 0.3333, 0.0681], ["N", 0.8333, 0.6667, 0.0681], ["N", 0.8333, 0.1667, 0.0681], ["Ga", 0.0, 0.5, 0.1093], ["Ga", 0.1667, 0.8333, 0.1093], ["Ga", 0.0, 0.0, 0.1093], ["Ga", 0.1667, 0.3333, 0.1093], ["Ga", 0.3333, 0.6667, 0.1093], ["Ga", 0.3333, 0.1667, 0.1093], ["Ga", 0.5, 0.5, 0.1093], ["Ga", 0.6667, 0.8333, 0.1093], ["Ga", 0.5, 0.0, 0.1093], ["Ga", 0.6667, 0.3333, 0.1093], ["Ga", 0.8333, 0.6667, 0.1093], ["Ga", 0.8333, 0.1667, 0.1093], ["N", 0.1667, 0.6667, 0.1227], ["N", 0.3333, 1.0, 0.1227], ["N", 0.1667, 0.1667, 0.1227], ["N", 0.3333, 0.5, 0.1227], ["N", 0.5, 0.8333, 0.1227], ["N", 0.5, 0.3333, 0.1227], ["N", 0.6667, 0.6667, 0.1227], ["N", 0.8333, 1.0, 0.1227], ["N", 0.6667, 0.1667, 0.1227], ["N", 0.8333, 0.5, 0.1227], ["N", 0.0, 0.8333, 0.1227], ["N", 1.0, 0.3333, 0.1227], ["Ga", 0.1667, 0.6667, 0.1639], ["Ga", 0.3333, 1.0, 0.1639], ["Ga", 0.1667, 0.1667, 0.1639], ["Ga", 0.3333, 0.5, 0.1639], ["Ga", 0.5, 0.8333, 0.1639], ["Ga", 0.5, 0.3333, 0.1639], ["Ga", 0.6667, 0.6667, 0.1639], ["Ga", 0.8333, 1.0, 0.1639], ["Ga", 0.6667, 0.1667, 0.1639], ["Ga", 0.8333, 0.5, 0.1639], ["Ga", 0.0, 0.8333, 0.1639], ["Ga", 1.0, 0.3333, 0.1639], ["N", 0.0, 0.5, 0.1774], ["N", 0.1667, 0.8333, 0.1774], ["N", 0.0, 0.0, 0.1774], ["N", 0.1667, 0.3333, 0.1774], ["N", 0.3333, 0.6667, 0.1774], ["N", 0.3333, 0.1667, 0.1774], ["N", 0.5, 0.5, 0.1774], ["N", 0.6667, 0.8333, 0.1774], ["N", 0.5, 0.0, 0.1774], ["N", 0.6667, 0.3333, 0.1774], ["N", 0.8333, 0.6667, 0.1774], ["N", 0.8333, 0.1667, 0.1774], ["Ga", 0.0, 0.5, 0.2185], ["Ga", 0.1667, 0.8333, 0.2185], ["Ga", 0.0, 0.0, 0.2185], ["Ga", 0.1667, 0.3333, 0.2185], ["Ga", 0.3333, 0.6667, 0.2185], ["Ga", 0.3333, 0.1667, 0.2185], ["Ga", 0.5, 0.5, 0.2185], ["Ga", 0.6667, 0.8333, 0.2185], ["Ga", 0.5, 0.0, 0.2185], ["Ga", 0.6667, 0.3333, 0.2185], ["Ga", 0.8333, 0.6667, 0.2185], ["Ga", 0.8333, 0.1667, 0.2185], ["N", 0.1667, 0.6667, 0.232], ["N", 0.3333, 1.0, 0.232], ["N", 0.1667, 0.1667, 0.232], ["N", 0.3333, 0.5, 0.232], ["N", 0.5, 0.8333, 0.232], ["N", 0.5, 0.3333, 0.232], ["N", 0.6667, 0.6667, 0.232], ["N", 0.8333, 1.0, 0.232], ["N", 0.6667, 0.1667, 0.232], ["N", 0.8333, 0.5, 0.232], ["N", 0.0, 0.8333, 0.232], ["N", 1.0, 0.3333, 0.232], ["H", 0.3333, 1.0, 0.2534], ["H", 0.1667, 0.1667, 0.2534], ["H", 0.3333, 0.5, 0.2534], ["H", 0.5, 0.8333, 0.2534], ["H", 0.6667, 0.6667, 0.2534], ["H", 0.6667, 0.1667, 0.2534], ["H", 0.8333, 0.5, 0.2534], ["H", 0.0, 0.8333, 0.2534], ["H", 1.0, 0.3333, 0.2534], ["O", 0.6559, 0.7879, 0.6258], ["P", 0.8573, 0.7749, 0.8713], ["O", 0.617, 0.7839, 0.6973], ["La", 0.3784, 0.2352, 0.7991], ["O", 0.7384, 0.7688, 0.7855], ["La", 0.4228, 0.0697, 0.6555], ["O", 0.4795, 0.2209, 0.8852], ["O", 0.4101, 0.8913, 0.7281], ["O", 0.5088, 0.2152, 0.974], ["O", 0.2444, 0.7674, 0.8618], ["O", 0.8261, 0.3736, 0.8138], ["O", 0.1363, 0.0393, 0.8133], ["P", 0.7542, 0.1014, 0.8866], ["O", 0.0951, 0.8182, 0.715], ["O", 0.6816, 0.4913, 0.6713], ["O", 0.9029, 0.0785, 0.806], ["P", 0.9015, 0.5531, 0.9452], ["P", 0.1641, 0.5128, 0.6402], ["O", 0.7981, 0.2398, 0.7157], ["O", 0.9119, 0.125, 0.6877], ["O", 0.4892, 0.5053, 0.9603], ["O", 0.8766, 0.8119, 0.7323], ["O", 0.3208, 0.3149, 0.8965], ["O", 0.9032, 0.1263, 0.8885], ["O", 0.1585, 0.3743, 0.6303], ["P", 0.3768, 0.8097, 0.7558], ["O", 0.326, 0.6895, 0.9611], ["O", 0.7569, 0.2425, 0.8879], ["La", 0.0565, 0.564, 0.8737], ["O", 0.6714, 0.0205, 0.8605], ["O", 0.5564, 0.0081, 0.6289], ["O", 0.2962, 0.6391, 0.6273], ["O", 0.2796, 0.65, 0.7505], ["O", 0.8809, 0.6645, 0.9621], ["La", 0.235, 0.399, 0.7557], ["O", 0.6638, 0.3508, 0.6282], ["O", 0.7103, 0.8431, 0.959], ["O", 0.9335, 0.8471, 0.6805], ["P", 0.6709, 0.4881, 0.64], ["O", 0.0253, 0.4035, 0.7841], ["La", 0.3353, 0.0639, 0.7341], ["P", 0.334, 0.1821, 0.8967], ["O", 0.5425, 0.2127, 0.7559], ["O", 0.2846, 0.3354, 0.8277], ["O", 0.6678, 0.0127, 0.9121], ["O", 0.9662, 0.0194, 0.6286], ["P", 0.9104, 0.1929, 0.7161], ["O", 0.0571, 0.3182, 0.7219], ["La", 0.109, 0.8972, 0.9221], ["P", 0.3326, 0.8274, 0.952], ["La", 0.9843, 0.9807, 0.7743], ["O", 0.0291, 0.9792, 0.9591], ["O", 0.8005, 0.481, 0.7614], ["P", 0.9932, 0.8764, 0.7107], ["O", 0.9847, 0.6315, 0.9191], ["O", 0.9857, 0.5019, 0.9619], ["O", 0.8859, 0.8449, 0.9016], ["La", 0.7507, 0.2106, 0.7708], ["O", 0.0242, 0.367, 0.8383], ["O", 0.1913, 0.9086, 0.6572], ["O", 0.783, 0.1738, 0.9623], ["O", 0.2063, 0.0659, 0.881], ["La", 0.4352, 0.7789, 0.8818], ["O", 0.2932, 0.8597, 0.774], ["O", 0.8657, 0.0906, 0.7417], ["O", 0.5827, 0.4081, 0.8252], ["O", 0.0532, 0.5894, 0.8192], ["La", 0.614, 0.7194, 0.7402], ["O", 0.4975, 0.7006, 0.843], ["La", 0.0163, 0.6727, 0.6691], ["O", 0.3163, 0.1733, 0.6298], ["O", 0.4697, 0.9528, 0.9627], ["La", 0.1194, 0.0972, 0.662], ["La", 0.4688, 0.4907, 0.8568], ["O", 0.3288, 0.1248, 0.9267], ["La", 0.8916, 0.0685, 0.9407], ["O", 0.1122, 0.2871, 0.9601], ["La", 0.5984, 0.1851, 0.9335], ["La", 0.6658, 0.8913, 0.8156], ["La", 0.1915, 0.8654, 0.8227], ["La", 0.0605, 0.1531, 0.8426], ["O", 0.8119, 0.6157, 0.6283], ["O", 0.4935, 0.6237, 0.9044], ["O", 0.2254, 0.1828, 0.7611], ["P", 0.987, 0.4316, 0.8136], ["O", 0.6377, 0.0834, 0.8058], ["O", 0.4607, 0.1868, 0.6966], ["O", 0.2214, 0.5437, 0.8942], ["O", 0.7248, 0.6304, 0.8745], ["O", 0.8419, 0.8678, 0.8495], ["O", 0.0315, 0.513, 0.6267], ["La", 0.2865, 0.4607, 0.9315], ["La", 0.672, 0.6535, 0.9305], ["O", 0.7541, 0.439, 0.9371], ["O", 0.3987, 0.0771, 0.8269], ["La", 0.6808, 0.3808, 0.7173], ["O", 0.0911, 0.0349, 0.7138], ["O", 0.5115, 0.8302, 0.77], ["La", 0.6156, 0.2116, 0.8423], ["O", 0.9829, 0.7566, 0.8633], ["O", 0.9154, 0.5468, 0.7069], ["O", 0.1523, 0.5332, 0.6708], ["O", 0.5452, 0.4944, 0.628], ["La", 0.0336, 0.6297, 0.7497], ["O", 0.4613, 0.4871, 0.7498], ["La", 0.7176, 0.916, 0.6628], ["O", 0.3217, 0.8433, 0.9207], ["O", 0.2045, 0.8323, 0.9644], ["O", 0.0034, 0.7685, 0.7841], ["La", 0.7857, 0.5949, 0.8008]]}, "structure_after_r2scan": {"lattice_angstrom": [[9.567, 5.524, 0.0], [-9.567, 5.524, 0.0], [0.0, 0.0, 47.539]], "sites_fractional": [["Ga", 0.0005, 0.5026, 0.5884], ["Ga", 0.1695, 0.8389, 0.5923], ["Ga", 0.9934, 0.0046, 0.5921], ["Ga", 0.1678, 0.3352, 0.5914], ["Ga", 0.334, 0.667, 0.5896], ["Ga", 0.3299, 0.1698, 0.5925], ["Ga", 0.5045, 0.501, 0.5898], ["Ga", 0.6639, 0.826, 0.5898], ["Ga", 0.5089, 0.9971, 0.5923], ["Ga", 0.6643, 0.3327, 0.5892], ["Ga", 0.8291, 0.6642, 0.5902], ["Ga", 0.8335, 0.1638, 0.5842], ["N", 0.1671, 0.6731, 0.5767], ["N", 0.3374, 0.0018, 0.5793], ["N", 0.1634, 0.1682, 0.5773], ["N", 0.3352, 0.4992, 0.5773], ["N", 0.498, 0.8304, 0.5763], ["N", 0.4969, 0.3299, 0.5762], ["N", 0.6679, 0.6622, 0.5747], ["N", 0.828, 0.9963, 0.575], ["N", 0.6683, 0.1686, 0.5765], ["N", 0.8339, 0.4991, 0.5762], ["N", 0.0001, 0.8359, 0.5797], ["N", 0.0012, 0.334, 0.5766], ["Ga", 0.1675, 0.6685, 0.5356], ["Ga", 0.3346, 0.001, 0.5369], ["Ga", 0.1667, 0.1672, 0.5364], ["Ga", 0.3343, 0.4997, 0.536], ["Ga", 0.4999, 0.8332, 0.5358], ["Ga", 0.4988, 0.3328, 0.5358], ["Ga", 0.6666, 0.6658, 0.535], ["Ga", 0.8326, 0.9979, 0.5346], ["Ga", 0.6654, 0.1669, 0.5351], ["Ga", 0.833, 0.5001, 0.5354], ["Ga", 0.9997, 0.8337, 0.5367], ["Ga", 0.0016, 0.3342, 0.535], ["N", 0.0, 0.5, 0.5221], ["N", 0.1667, 0.8333, 0.5221], ["N", 0.0, 0.0, 0.5221], ["N", 0.1667, 0.3333, 0.5221], ["N", 0.3333, 0.6667, 0.5221], ["N", 0.3333, 0.1667, 0.5221], ["N", 0.5, 0.5, 0.5221], ["N", 0.6667, 0.8333, 0.5221], ["N", 0.5, 0.0, 0.5221], ["N", 0.6667, 0.3333, 0.5221], ["N", 0.8333, 0.6667, 0.5221], ["N", 0.8333, 0.1667, 0.5221], ["Ga", 0.0, 0.5, 0.4809], ["Ga", 0.1667, 0.8333, 0.4809], ["Ga", 0.0, 0.0, 0.4809], ["Ga", 0.1667, 0.3333, 0.4809], ["Ga", 0.3333, 0.6667, 0.4809], ["Ga", 0.3333, 0.1667, 0.4809], ["Ga", 0.5, 0.5, 0.4809], ["Ga", 0.6667, 0.8333, 0.4809], ["Ga", 0.5, 0.0, 0.4809], ["Ga", 0.6667, 0.3333, 0.4809], ["Ga", 0.8333, 0.6667, 0.4809], ["Ga", 0.8333, 0.1667, 0.4809], ["N", 0.1667, 0.6667, 0.4675], ["N", 0.3333, 1.0, 0.4675], ["N", 0.1667, 0.1667, 0.4675], ["N", 0.3333, 0.5, 0.4675], ["N", 0.5, 0.8333, 0.4675], ["N", 0.5, 0.3333, 0.4675], ["N", 0.6667, 0.6667, 0.4675], ["N", 0.8333, 1.0, 0.4675], ["N", 0.6667, 0.1667, 0.4675], ["N", 0.8333, 0.5, 0.4675], ["N", 0.0, 0.8333, 0.4675], ["N", 1.0, 0.3333, 0.4675], ["Ga", 0.1667, 0.6667, 0.4263], ["Ga", 0.3333, 1.0, 0.4263], ["Ga", 0.1667, 0.1667, 0.4263], ["Ga", 0.3333, 0.5, 0.4263], ["Ga", 0.5, 0.8333, 0.4263], ["Ga", 0.5, 0.3333, 0.4263], ["Ga", 0.6667, 0.6667, 0.4263], ["Ga", 0.8333, 1.0, 0.4263], ["Ga", 0.6667, 0.1667, 0.4263], ["Ga", 0.8333, 0.5, 0.4263], ["Ga", 0.0, 0.8333, 0.4263], ["Ga", 1.0, 0.3333, 0.4263], ["N", 0.0, 0.5, 0.4128], ["N", 0.1667, 0.8333, 0.4128], ["N", 0.0, 0.0, 0.4128], ["N", 0.1667, 0.3333, 0.4128], ["N", 0.3333, 0.6667, 0.4128], ["N", 0.3333, 0.1667, 0.4128], ["N", 0.5, 0.5, 0.4128], ["N", 0.6667, 0.8333, 0.4128], ["N", 0.5, 0.0, 0.4128], ["N", 0.6667, 0.3333, 0.4128], ["N", 0.8333, 0.6667, 0.4128], ["N", 0.8333, 0.1667, 0.4128], ["Ga", 0.0, 0.5, 0.3717], ["Ga", 0.1667, 0.8333, 0.3717], ["Ga", 0.0, 0.0, 0.3717], ["Ga", 0.1667, 0.3333, 0.3717], ["Ga", 0.3333, 0.6667, 0.3717], ["Ga", 0.3333, 0.1667, 0.3717], ["Ga", 0.5, 0.5, 0.3717], ["Ga", 0.6667, 0.8333, 0.3717], ["Ga", 0.5, 0.0, 0.3717], ["Ga", 0.6667, 0.3333, 0.3717], ["Ga", 0.8333, 0.6667, 0.3717], ["Ga", 0.8333, 0.1667, 0.3717], ["N", 0.1667, 0.6667, 0.3582], ["N", 0.3333, 1.0, 0.3582], ["N", 0.1667, 0.1667, 0.3582], ["N", 0.3333, 0.5, 0.3582], ["N", 0.5, 0.8333, 0.3582], ["N", 0.5, 0.3333, 0.3582], ["N", 0.6667, 0.6667, 0.3582], ["N", 0.8333, 1.0, 0.3582], ["N", 0.6667, 0.1667, 0.3582], ["N", 0.8333, 0.5, 0.3582], ["N", 0.0, 0.8333, 0.3582], ["N", 1.0, 0.3333, 0.3582], ["H", 0.3333, 1.0, 0.3367], ["H", 0.1667, 0.1667, 0.3367], ["H", 0.3333, 0.5, 0.3367], ["H", 0.5, 0.8333, 0.3367], ["H", 0.6667, 0.6667, 0.3367], ["H", 0.6667, 0.1667, 0.3367], ["H", 0.8333, 0.5, 0.3367], ["H", 0.0, 0.8333, 0.3367], ["H", 1.0, 0.3333, 0.3367], ["Ga", 0.9965, 0.4959, 0.0014], ["Ga", 0.1682, 0.8333, 0.0034], ["Ga", 0.0114, 0.9991, 0.9973], ["Ga", 0.1575, 0.3228, 0.9975], ["Ga", 0.3336, 0.6675, 0.002], ["Ga", 0.3558, 0.1759, 0.0003], ["Ga", 0.4977, 0.5034, 0.9989], ["Ga", 0.6761, 0.8381, 0.9971], ["Ga", 0.5017, 0.0017, 0.0015], ["Ga", 0.6486, 0.3224, 0.0021], ["Ga", 0.8356, 0.6644, 0.0014], ["Ga", 0.8278, 0.1715, 0.9994], ["N", 0.1644, 0.6638, 0.0144], ["N", 0.3349, 0.0001, 0.0146], ["N", 0.1774, 0.1659, 0.0116], ["N", 0.3259, 0.4968, 0.0122], ["N", 0.5054, 0.8331, 0.013], ["N", 0.5, 0.3474, 0.0167], ["N", 0.6701, 0.6695, 0.0125], ["N", 0.8434, 0.0069, 0.0114], ["N", 0.6636, 0.1644, 0.0156], ["N", 0.8256, 0.4916, 0.0131], ["N", 0.0009, 0.8314, 0.0139], ["N", 0.9979, 0.332, 0.0136], ["Ga", 0.1664, 0.6658, 0.0553], ["Ga", 0.3342, 0.0011, 0.0552], ["Ga", 0.1684, 0.1667, 0.0533], ["Ga", 0.332, 0.4982, 0.0538], ["Ga", 0.502, 0.8336, 0.0543], ["Ga", 0.4997, 0.3353, 0.056], ["Ga", 0.6663, 0.6669, 0.0538], ["Ga", 0.835, 0.0011, 0.0531], ["Ga", 0.6669, 0.1663, 0.0556], ["Ga", 0.8317, 0.4984, 0.0546], ["Ga", 0.9997, 0.8341, 0.0549], ["Ga", 0.9999, 0.3325, 0.0544], ["N", 0.0, 0.5, 0.0681], ["N", 0.1667, 0.8333, 0.0681], ["N", 0.0, 0.0, 0.0681], ["N", 0.1667, 0.3333, 0.0681], ["N", 0.3333, 0.6667, 0.0681], ["N", 0.3333, 0.1667, 0.0681], ["N", 0.5, 0.5, 0.0681], ["N", 0.6667, 0.8333, 0.0681], ["N", 0.5, 0.0, 0.0681], ["N", 0.6667, 0.3333, 0.0681], ["N", 0.8333, 0.6667, 0.0681], ["N", 0.8333, 0.1667, 0.0681], ["Ga", 0.0, 0.5, 0.1093], ["Ga", 0.1667, 0.8333, 0.1093], ["Ga", 0.0, 0.0, 0.1093], ["Ga", 0.1667, 0.3333, 0.1093], ["Ga", 0.3333, 0.6667, 0.1093], ["Ga", 0.3333, 0.1667, 0.1093], ["Ga", 0.5, 0.5, 0.1093], ["Ga", 0.6667, 0.8333, 0.1093], ["Ga", 0.5, 0.0, 0.1093], ["Ga", 0.6667, 0.3333, 0.1093], ["Ga", 0.8333, 0.6667, 0.1093], ["Ga", 0.8333, 0.1667, 0.1093], ["N", 0.1667, 0.6667, 0.1227], ["N", 0.3333, 1.0, 0.1227], ["N", 0.1667, 0.1667, 0.1227], ["N", 0.3333, 0.5, 0.1227], ["N", 0.5, 0.8333, 0.1227], ["N", 0.5, 0.3333, 0.1227], ["N", 0.6667, 0.6667, 0.1227], ["N", 0.8333, 1.0, 0.1227], ["N", 0.6667, 0.1667, 0.1227], ["N", 0.8333, 0.5, 0.1227], ["N", 0.0, 0.8333, 0.1227], ["N", 1.0, 0.3333, 0.1227], ["Ga", 0.1667, 0.6667, 0.1639], ["Ga", 0.3333, 1.0, 0.1639], ["Ga", 0.1667, 0.1667, 0.1639], ["Ga", 0.3333, 0.5, 0.1639], ["Ga", 0.5, 0.8333, 0.1639], ["Ga", 0.5, 0.3333, 0.1639], ["Ga", 0.6667, 0.6667, 0.1639], ["Ga", 0.8333, 1.0, 0.1639], ["Ga", 0.6667, 0.1667, 0.1639], ["Ga", 0.8333, 0.5, 0.1639], ["Ga", 0.0, 0.8333, 0.1639], ["Ga", 1.0, 0.3333, 0.1639], ["N", 0.0, 0.5, 0.1774], ["N", 0.1667, 0.8333, 0.1774], ["N", 0.0, 0.0, 0.1774], ["N", 0.1667, 0.3333, 0.1774], ["N", 0.3333, 0.6667, 0.1774], ["N", 0.3333, 0.1667, 0.1774], ["N", 0.5, 0.5, 0.1774], ["N", 0.6667, 0.8333, 0.1774], ["N", 0.5, 0.0, 0.1774], ["N", 0.6667, 0.3333, 0.1774], ["N", 0.8333, 0.6667, 0.1774], ["N", 0.8333, 0.1667, 0.1774], ["Ga", 0.0, 0.5, 0.2185], ["Ga", 0.1667, 0.8333, 0.2185], ["Ga", 0.0, 0.0, 0.2185], ["Ga", 0.1667, 0.3333, 0.2185], ["Ga", 0.3333, 0.6667, 0.2185], ["Ga", 0.3333, 0.1667, 0.2185], ["Ga", 0.5, 0.5, 0.2185], ["Ga", 0.6667, 0.8333, 0.2185], ["Ga", 0.5, 0.0, 0.2185], ["Ga", 0.6667, 0.3333, 0.2185], ["Ga", 0.8333, 0.6667, 0.2185], ["Ga", 0.8333, 0.1667, 0.2185], ["N", 0.1667, 0.6667, 0.232], ["N", 0.3333, 1.0, 0.232], ["N", 0.1667, 0.1667, 0.232], ["N", 0.3333, 0.5, 0.232], ["N", 0.5, 0.8333, 0.232], ["N", 0.5, 0.3333, 0.232], ["N", 0.6667, 0.6667, 0.232], ["N", 0.8333, 1.0, 0.232], ["N", 0.6667, 0.1667, 0.232], ["N", 0.8333, 0.5, 0.232], ["N", 0.0, 0.8333, 0.232], ["N", 1.0, 0.3333, 0.232], ["H", 0.3333, 1.0, 0.2534], ["H", 0.1667, 0.1667, 0.2534], ["H", 0.3333, 0.5, 0.2534], ["H", 0.5, 0.8333, 0.2534], ["H", 0.6667, 0.6667, 0.2534], ["H", 0.6667, 0.1667, 0.2534], ["H", 0.8333, 0.5, 0.2534], ["H", 0.0, 0.8333, 0.2534], ["H", 1.0, 0.3333, 0.2534], ["O", 0.662, 0.7891, 0.6254], ["P", 0.8596, 0.7848, 0.8728], ["O", 0.6128, 0.7968, 0.695], ["La", 0.3644, 0.2453, 0.7999], ["O", 0.7378, 0.7722, 0.7838], ["La", 0.3997, 0.0486, 0.6547], ["O", 0.4752, 0.2216, 0.8847], ["O", 0.4155, 0.9007, 0.7276], ["O", 0.51, 0.2137, 0.9744], ["O", 0.244, 0.7704, 0.8591], ["O", 0.8145, 0.3606, 0.8116], ["O", 0.128, 0.0478, 0.8123], ["P", 0.7485, 0.1041, 0.8856], ["O", 0.1059, 0.8306, 0.7101], ["O", 0.6718, 0.4885, 0.6711], ["O", 0.8901, 0.0815, 0.8038], ["P", 0.8992, 0.5534, 0.9454], ["P", 0.1645, 0.5117, 0.6405], ["O", 0.7845, 0.2394, 0.7139], ["O", 0.908, 0.1356, 0.6851], ["O", 0.4874, 0.508, 0.9608], ["O", 0.8883, 0.8255, 0.728], ["O", 0.3262, 0.3205, 0.8997], ["O", 0.8985, 0.1314, 0.888], ["O", 0.1602, 0.3731, 0.6307], ["P", 0.3727, 0.8078, 0.7537], ["O", 0.3227, 0.6906, 0.9614], ["O", 0.7481, 0.2436, 0.8867], ["La", 0.0562, 0.572, 0.8723], ["O", 0.6676, 0.0216, 0.8595], ["O", 0.5559, 0.0108, 0.6291], ["O", 0.2963, 0.6373, 0.6275], ["O", 0.2722, 0.6514, 0.7461], ["O", 0.8799, 0.6659, 0.9623], ["La", 0.2396, 0.4098, 0.7491], ["O", 0.6581, 0.3482, 0.6282], ["O", 0.7114, 0.8446, 0.9594], ["O", 0.9494, 0.8674, 0.6761], ["P", 0.6635, 0.4848, 0.6399], ["O", 0.0264, 0.4188, 0.7827], ["La", 0.3331, 0.067, 0.7349], ["P", 0.3329, 0.1846, 0.8978], ["O", 0.5428, 0.2186, 0.7543], ["O", 0.2783, 0.3359, 0.832], ["O", 0.6624, 0.0158, 0.9113], ["O", 0.9648, 0.0511, 0.627], ["P", 0.9005, 0.1985, 0.7138], ["O", 0.0446, 0.3259, 0.7199], ["La", 0.1066, 0.8969, 0.921], ["P", 0.3294, 0.828, 0.9517], ["La", 0.98, 0.9875, 0.7726], ["O", 0.0285, 0.9823, 0.959], ["O", 0.7965, 0.4934, 0.7604], ["P", 0.0054, 0.8912, 0.7065], ["O", 0.9796, 0.6298, 0.919], ["O", 0.9857, 0.505, 0.9622], ["O", 0.8809, 0.8563, 0.903], ["La", 0.7446, 0.2002, 0.7699], ["O", 0.023, 0.38, 0.8368], ["O", 0.1806, 0.8689, 0.6404], ["O", 0.7808, 0.1699, 0.9623], ["O", 0.2002, 0.0733, 0.8827], ["La", 0.4331, 0.7801, 0.8808], ["O", 0.2874, 0.8535, 0.7726], ["O", 0.8602, 0.0926, 0.7386], ["O", 0.5796, 0.4117, 0.825], ["O", 0.0227, 0.5905, 0.8183], ["La", 0.6221, 0.728, 0.7373], ["O", 0.5002, 0.6976, 0.8438], ["La", 0.0011, 0.6618, 0.667], ["O", 0.307, 0.172, 0.6301], ["O", 0.467, 0.953, 0.9624], ["La", 0.1151, 0.1322, 0.6613], ["La", 0.471, 0.4893, 0.8585], ["O", 0.3319, 0.1219, 0.9271], ["La", 0.8889, 0.0675, 0.9393], ["O", 0.1124, 0.2905, 0.9603], ["La", 0.5938, 0.1846, 0.9322], ["La", 0.6575, 0.8855, 0.8143], ["La", 0.1857, 0.8711, 0.8208], ["La", 0.0471, 0.1571, 0.8414], ["O", 0.8059, 0.6116, 0.6283], ["O", 0.4921, 0.6286, 0.9053], ["O", 0.2211, 0.1958, 0.7598], ["P", 0.977, 0.4359, 0.8119], ["O", 0.6209, 0.0722, 0.8042], ["O", 0.4349, 0.1716, 0.6942], ["O", 0.2189, 0.5515, 0.8943], ["O", 0.7317, 0.6372, 0.8765], ["O", 0.842, 0.8715, 0.8501], ["O", 0.0303, 0.5087, 0.627], ["La", 0.2841, 0.4677, 0.9313], ["La", 0.6705, 0.6547, 0.9305], ["O", 0.7511, 0.437, 0.9386], ["O", 0.3883, 0.0836, 0.8248], ["La", 0.6682, 0.3864, 0.718], ["O", 0.1031, 0.0501, 0.7104], ["O", 0.5017, 0.817, 0.7685], ["La", 0.6062, 0.2071, 0.8402], ["O", 0.9919, 0.7739, 0.867], ["O", 0.907, 0.5514, 0.7059], ["O", 0.1537, 0.5308, 0.671], ["O", 0.5383, 0.4914, 0.6277], ["La", 0.0297, 0.6379, 0.748], ["O", 0.4681, 0.494, 0.7419], ["La", 0.7073, 0.929, 0.6609], ["O", 0.3174, 0.8408, 0.9205], ["O", 0.2025, 0.8345, 0.9643], ["O", 0.0039, 0.7803, 0.7822], ["La", 0.7844, 0.5989, 0.8003]]}, "definitions": "The barrier for holes is the channel's valence edge less the insulator's, and that for electrons is the insulator's conduction edge less the channel's. By our own rule, the glass's valence edge passes over one filled level for every 20 anions, which in oxides usually puts it 0.2 to 0.7 eV under the highest, and with nitrogen can put it further. Its conduction edge passes over up to as many empty levels that are spread over fewer than ten atoms.", "run_times": ["r²SCAN and HSE06 on the channel's crystal (4 atoms): 11 s on 16 vCPUs (Intel Xeon).", "melt, quench and vibrations of the glass with PET-MAD, 6 runs (95 atoms): 1,522 to 2,296 s each on 4 vCPUs (AMD EPYC).", "r²SCAN relaxation of the glass in the DFT code, 6 runs (95 atoms): 286 to 818 s each on 16 vCPUs (AMD EPYC).", "levels of the glass in the DFT code, once with HSE06 and twice with dielectric-dependent PBE0, 6 runs (95 atoms): 222 to 416 s each on 16 vCPUs (AMD EPYC, Intel Xeon).", "melt and quench of the insulator on the channel with PET-MAD, 10 runs (278 atoms): 1,310 to 2,300 s each on 16 vCPUs (AMD EPYC).", "r²SCAN relaxation of the stack in the DFT code, 10 runs (368 atoms): 522 to 1,281 s each on 16 vCPUs (Intel Xeon)."]}